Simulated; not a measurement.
{"formula": "Sc2Rh5B2Sb", "space_group": "P4/mbm", "property": "Mössbauer parameters", "of": {"nucleus": "121Sb"}, "method": {"name": "r²SCAN", "program": "dft", "known_error": "In our tests its isomer shifts missed 16 measured ones by 0.5 mm/s on average, and its quadrupole couplings missed 83 measured ones of various elements, three of them Sb's, by 10% in the median."}, "notes": ["The parameters are for atoms at rest. Velocities are for the γ ray of 37.13 keV. The coupling is eQVzz, for the ground level's tabulated quadrupole moment Q of −543 mb (Stone, IAEA, INDC(NDS)-0833, 2021).", "The isomer shift is against InSb, from the density at the nucleus by a straight line that is fitted to the measured shifts of 16 sites. In our tests that line put InSb itself at +0.47 mm/s, and not at zero. How well it ranks similar crystals hasn't been tested.", "Spin–orbit coupling is left out, which can move the gradients at and beside Sb. In our tests it moved some heavy elements' by next to nothing, and Bi's in Bi₂Se₃ by over half."], "caution": "Some of these results are doubtful; see the notes after them.", "structure": {"cell": {"a": 9.246, "c": 3.243}, "sites": [["Sc", "4g", 0.1738, 0.6738, 0], ["Rh", "2c", 0, 0.5, 0.5], ["Rh", "8j", 0.0724, 0.2217, 0.5], ["B", "4g", 0.3784, 0.8784, 0], ["Sb", "2a", 0, 0, 0]], "relaxed_in": "r²SCAN", "starting_structure": "a calculated one from the Alexandria database"}, "values": {"sites": {"Sb": {"isomer_shift_mm_per_s": 2.48, "quadrupole_coupling_mm_per_s": -3.67, "Vzz_1e21_V_per_m2": 8.38, "asymmetry": 0, "Vzz_axis": "along c"}}}, "ground_state": {"method": "r²SCAN", "program": "dft", "energy_above_hull_meV_per_atom": 0, "magnetic_order": "none"}, "notes_on_the_results": {"notes": ["At Sb, a coarser mesh of k-points changes the quadrupole coupling by 0.25 mm/s.", "By Löwdin's projections, Sb's valence shell holds 1.49 s and 3.40 p electrons, of which the p orbital along the axis of Vzz holds 1.05 electrons, and the two across it 1.18 each on average. These counts move charge from anions to cations, so they compare only between sites with like neighbours, and to about 0.03 electron. In our tests an imbalance of under 0.2 electron followed the gradient poorly. In a few test crystals an s electron was worth about −19 mm/s of shift, and a p electron +1."]}, "run_times": {"this_property": ["r²SCAN single point with electric field gradients, 2 runs (20 atoms): 14 s (324 k-points) and 22 s (650 k-points) on 16 vCPUs (Intel Xeon).", "r²SCAN single point (20 atoms, 324 k-points): 24 s on 16 vCPUs (Intel Xeon).", "Together these used 16 vCPU-minutes."]}}